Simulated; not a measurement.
{"series": "Ni(CH2CHCH2)* → Ni(CH2CHCH)* + H*, on the clean faces of conductors", "what_changes": "the face", "about": "These values are gathered from the members' own records, and the series may have further members that aren't given here. A pair of members is compared in the methods that have both. The methods disagree on it if two put it in opposite orders, each by more than any stated margin, and it's otherwise too close to tell if one is within that margin. Signs are counted likewise. A percentage is null where the mean size is within the margin. Agreement between methods doesn't show that they're right.", "quantities": [{"quantity": "the reaction's energy, in eV", "methods_and_checks": ["Plane-wave PAW DFT. rev-vdW-DF2 made the structures and vibrations, from starts that learned potentials proposed, and r²SCAN+rVV10, optB88-vdW and RPBE are single points on those structures. optB88-vdW is close kin to rev-vdW-DF2, so their agreement shows little, and RPBE has no dispersion, so it binds large fragments too weakly. A star marks what is adsorbed. Each fragment is alone in its cell on a clean face, where a film that grows is crowded and rough. Energies are electronic, with no zero-point energy unless they say so. Against 9 binding energies of H, O and small molecules on Ru, Rh and Ir, derived from measurements, the mean absolute error was 0.33 eV (29% of the mean size) in rev-vdW-DF2, 0.49 (43%) in r²SCAN+rVV10, 0.33 (29%) in optB88-vdW and 0.29 (25%) in RPBE. In rev-vdW-DF2, all of them were too strong. RPBE's error is mostly that of NH₃ and two alkanes, which it binds too weakly or not at all. In rev-vdW-DF2, 7 differences between them of over 0.2 eV (0.61 on average) were 25% off, and 100% had the right sign. So rev-vdW-DF2 missed our pass mark (0.2 eV and 25%, with differences under 50% off and 85% right in sign). Trends between faces are barely tested. No measured case had a halogen, a precursor or a large ligand, or was on Mo or a compound. In all 26 whole reactions that were checked against tabulated enthalpies (of metal halides, carbonyls and RuO₄), all four methods put the way from the gaseous precursor to the film too far uphill, by a mean 1.6 to 1.9 eV a molecule (47% to 57% of the mean size). Their spread doesn't show this error, and how it's shared among the steps is unknown."], "members": [{"member": "Ni(111)", "rev-vdW-DF2": -0.08, "r²SCAN+rVV10": -0.18, "optB88-vdW": 0.13, "RPBE": 0.66}, {"member": "NiAl(100)", "rev-vdW-DF2": -0.04, "r²SCAN+rVV10": -0.02, "optB88-vdW": -0.12, "RPBE": -0.03}, {"member": "NiAl(110)", "rev-vdW-DF2": 0.55, "r²SCAN+rVV10": 0.41, "optB88-vdW": 0.65, "RPBE": 0.95}, {"member": "NiSi(010)", "rev-vdW-DF2": 0.21, "r²SCAN+rVV10": 0.1, "optB88-vdW": 0.2, "RPBE": 0.22}, {"member": "NiSi(111)", "rev-vdW-DF2": -0.17, "r²SCAN+rVV10": -0.31, "optB88-vdW": -0.14, "RPBE": -0.03}, {"member": "NiSi₂(111)", "rev-vdW-DF2": 0.88, "r²SCAN+rVV10": 0.84, "optB88-vdW": 0.86, "RPBE": 0.95}, {"member": "Ni₂Al₃(10-11)", "rev-vdW-DF2": 0.05, "r²SCAN+rVV10": 0.13, "optB88-vdW": -0.06, "RPBE": 0.15}, {"member": "δ-Ni₂Si(100)", "rev-vdW-DF2": 0.53, "r²SCAN+rVV10": 0.52, "optB88-vdW": 0.61, "RPBE": 0.59}], "agreement": {"margin": 0.05, "all methods but RPBE": {"on_each_member's_sign": {"agree": 5, "disagree": 2, "too_close_to_tell": 1}, "on_each_pair's_order": {"agree": 23, "disagree": 2, "too_close_to_tell": 3}}, "all methods": {"on_each_member's_sign": {"agree": 4, "disagree": 2, "too_close_to_tell": 2}, "on_each_pair's_order": {"agree": 20, "disagree": 5, "too_close_to_tell": 3}}, "r²SCAN+rVV10 against rev-vdW-DF2": {"on_each_member's_sign": {"agree": 6, "disagree": 0, "too_close_to_tell": 2}, "on_each_pair's_order": {"agree": 25, "disagree": 0, "too_close_to_tell": 3}, "mean_difference": -0.055, "mean_absolute_difference_as_percent_of_the_mean_size": 25.5, "mean_absolute_difference_in_changes_between_members_as_percent_of_their_mean_size": 21.8}, "optB88-vdW against rev-vdW-DF2": {"on_each_member's_sign": {"agree": 5, "disagree": 1, "too_close_to_tell": 2}, "on_each_pair's_order": {"agree": 24, "disagree": 1, "too_close_to_tell": 3}, "mean_difference": 0.025, "mean_absolute_difference_as_percent_of_the_mean_size": 25.5, "mean_absolute_difference_in_changes_between_members_as_percent_of_their_mean_size": 28.1}, "RPBE against rev-vdW-DF2": {"on_each_member's_sign": {"agree": 4, "disagree": 1, "too_close_to_tell": 3}, "on_each_pair's_order": {"agree": 21, "disagree": 3, "too_close_to_tell": 4}, "mean_difference": 0.191, "mean_absolute_difference_as_percent_of_the_mean_size": 61.0, "mean_absolute_difference_in_changes_between_members_as_percent_of_their_mean_size": 59.3}}}, {"quantity": "the barrier, as the rise from the reactants to the highest of them, the top and the products, in eV", "methods_and_checks": ["Plane-wave PAW DFT. rev-vdW-DF2 made the structures and vibrations, from starts that learned potentials proposed, and r²SCAN+rVV10, optB88-vdW and RPBE are single points on those structures. optB88-vdW is close kin to rev-vdW-DF2, so their agreement shows little, and RPBE has no dispersion, so it binds large fragments too weakly. A star marks what is adsorbed. Each fragment is alone in its cell on a clean face, where a film that grows is crowded and rough. Energies are electronic, with no zero-point energy unless they say so. Against 15 barriers of small molecules on Ru, Rh, Ir and NiAl, derived from measurements (three are those of functionals that match molecular beams, one of them RPBE), the mean absolute error was 0.41 eV (46% of the mean size) in rev-vdW-DF2, 0.50 (55%) in r²SCAN+rVV10, 0.35 (39%) in optB88-vdW and 0.16 (18%) in RPBE. On average rev-vdW-DF2 put the 7 from the gas 0.56 eV (77%) too low, the 5 splittings on the surface 0.29 eV (31%) too low and the 3 recombinations 0.28 eV (22%) too high. In rev-vdW-DF2, 29 differences between them of over 0.2 eV (0.87 on average) were 58% off, and 86% had the right sign. So rev-vdW-DF2 missed our pass mark (0.2 eV and 25%, with differences under 50% off and 85% right in sign). RPBE met it. Trends between faces are barely tested. No measured case had a halogen, a precursor or a large ligand, or was on Mo or a silicide. In all 26 whole reactions that were checked against tabulated enthalpies (of metal halides, carbonyls and RuO₄), all four methods put the way from the gaseous precursor to the film too far uphill, by a mean 1.6 to 1.9 eV a molecule (47% to 57% of the mean size). Their spread doesn't show this error, and how it's shared among the steps is unknown."], "members": [{"member": "Ni(111)", "rev-vdW-DF2": 0.57, "r²SCAN+rVV10": 0.5, "optB88-vdW": 0.74, "RPBE": 1.08}, {"member": "NiAl(100)", "rev-vdW-DF2": 0.85, "r²SCAN+rVV10": 0.91, "optB88-vdW": 0.84, "RPBE": 0.93}, {"member": "NiAl(110)", "rev-vdW-DF2": 1.24, "r²SCAN+rVV10": 1.19, "optB88-vdW": 1.39, "RPBE": 1.52}, {"member": "NiSi(010)", "rev-vdW-DF2": 0.77, "r²SCAN+rVV10": 0.76, "optB88-vdW": 0.85, "RPBE": 0.92}, {"member": "NiSi(111)", "rev-vdW-DF2": 1.23, "r²SCAN+rVV10": 1.22, "optB88-vdW": 1.3, "RPBE": 1.38}, {"member": "NiSi₂(111)", "rev-vdW-DF2": 1.89, "r²SCAN+rVV10": 2.01, "optB88-vdW": 1.9, "RPBE": 1.94}, {"member": "Ni₂Al₃(10-11)", "rev-vdW-DF2": 1.01, "r²SCAN+rVV10": 1.09, "optB88-vdW": 1.03, "RPBE": 1.17}, {"member": "δ-Ni₂Si(100)", "rev-vdW-DF2": 0.77, "r²SCAN+rVV10": 0.78, "optB88-vdW": 0.85, "RPBE": 0.86}], "agreement": {"margin": 0.05, "all methods but RPBE": {"on_each_member's_sign": {"agree": 8, "disagree": 0}, "on_each_pair's_order": {"agree": 24, "disagree": 0, "too_close_to_tell": 4}}, "all methods": {"on_each_member's_sign": {"agree": 8, "disagree": 0}, "on_each_pair's_order": {"agree": 21, "disagree": 3, "too_close_to_tell": 4}}, "r²SCAN+rVV10 against rev-vdW-DF2": {"on_each_member's_sign": {"agree": 8, "disagree": 0}, "on_each_pair's_order": {"agree": 26, "disagree": 0, "too_close_to_tell": 2}, "mean_difference": 0.0163, "mean_absolute_difference_as_percent_of_the_mean_size": 4.9, "mean_absolute_difference_in_changes_between_members_as_percent_of_their_mean_size": 16.8}, "optB88-vdW against rev-vdW-DF2": {"on_each_member's_sign": {"agree": 8, "disagree": 0}, "on_each_pair's_order": {"agree": 24, "disagree": 0, "too_close_to_tell": 4}, "mean_difference": 0.0712, "mean_absolute_difference_as_percent_of_the_mean_size": 7.1, "mean_absolute_difference_in_changes_between_members_as_percent_of_their_mean_size": 16.4}, "RPBE against rev-vdW-DF2": {"on_each_member's_sign": {"agree": 8, "disagree": 0}, "on_each_pair's_order": {"agree": 22, "disagree": 3, "too_close_to_tell": 3}, "mean_difference": 0.184, "mean_absolute_difference_as_percent_of_the_mean_size": 17.6, "mean_absolute_difference_in_changes_between_members_as_percent_of_their_mean_size": 33.7}}}]}